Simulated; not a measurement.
{"formula": "Na2PdO2", "space_group": "Immm", "property": "point defect", "of": {"defect": "interstitial Na"}, "method": {"name": "HSE06 supercell at one k-point, with the atoms held where r²SCAN left them after a search in PBEsol, and corrected for its size", "program": "VASP 6.6.1, with our DFT code for the band gap and the permittivities, and pydefect 0.10.1 for the correction"}, "notes": ["Charges from +1 to −1 were calculated, in a supercell of 60 atoms whose images lie 9.5 Å apart. There, at one mean-value k-point, away from Γ, VASP relaxed six defect structures with PBEsol, and then, with r²SCAN, the best at each charge that the defect held. A relaxation stops, often at its first step in the second functional, once it is predicted to gain under 4 meV more in the first or 8 meV in the second, and that gain is counted. One that runs out of steps may have up to 50 meV left. The size correction (after Kumagai and Oba) uses a static permittivity of 5.4 to 10.6 by axis.", "Only its likeliest places were calculated, so a lower one may have been missed. Only the nearest neighbours are listed, so longer bonds may be left out.", "In such a compound of Pd, HSE06's gap may be too wide as well as too narrow, and the levels' depths err with it.", "The remaining notes are on the crystal's structure and ground state.", "In our tests on compounds of Rh, Ir, Pd, Pt or Au with oxygen or a halogen, the gap in r²SCAN was typically 30 to 50% narrower than HSE06's, which may itself be too wide."], "structure": {"cell": {"a": 3.071, "b": 4.549, "c": 9.63}, "sites": [["Na", "4i", 0, 0, 0.3201], ["Pd", "2a", 0, 0, 0], ["O", "4j", 0.5, 0, 0.14]], "relaxed_in": "r²SCAN", "starting_structure": "a calculated one, made by putting other elements into a structure from the Materials Project or the Crystallography Open Database and relaxing it with the learned potential PET-OMat"}, "values": {"host_band_gap_eV": 3.11, "stable_charges": [1, 0], "further_charges_may_be_stable": true, "transition_levels": [{"charges": "+1/0", "above_valence_band_eV": 2.4, "below_conduction_band_eV": 0.71}]}, "ground_state": {"method": "r²SCAN", "program": "our DFT code", "energy_above_hull_meV_per_atom": 0, "magnetic_order": "none"}, "notes_on_the_results": {"notes": ["VASP then ran HSE06 on two of the defect's structures and on the perfect cell, with the atoms held. Those are the states that were stable in r²SCAN or might become so, and the hybrid hasn't tested any other charge. The valence-band top is the perfect cell's highest level, moved by r²SCAN's step from its k-point to the true top, and the gap of 3.1 eV is HSE06's by our DFT code.", "As the Fermi level rises through the gap, the defect's charge goes from +1 to 0. (+1/0) lies 2.40 eV above the valence-band top and 0.71 eV below the conduction-band bottom. No negative state was found to be stable in the gap (but no starting structure put a second electron into the first one's distortion).", "Counting from the valence-band top, the study from r²SCAN's energies, in the same gap, has (+1/0) at 2.14 eV. That study's energy at a charge of 0 isn't plain r²SCAN's, whose self-interaction tends to spread a carrier. The trapped electron's energy is taken from its orbital, as calculated in the same structure without that carrier.", "At a charge of +1, it has 3 O at 2.13 to 2.58 Å and 2 Na at 2.35 Å, and 2 Na atoms have moved 0.8 to 0.9 Å away from it. At a charge of 0, with one unpaired electron and 69% of the atoms' spin on one Pd, it has 3 O at 2.15 to 2.61 Å and 2 Na at 2.35 Å, and 2 Na atoms have moved 0.8 Å away from it.", "With self-interaction taken out, the study in r²SCAN traps an electron 0.97 eV from the conduction-band bottom, at a charge of 0. Methods can differ by half an eV or more on such a carrier, even on one structure."], "on_the_method": {"known_error": "This sort of defect wasn't checked systematically, but donors' levels deeper than 0.1 eV were 0.3 eV from measured ones on average, and anion vacancies' 0.5 eV."}}, "run_times": {"this_property": ["Our DFT code, r²SCAN single point (5 atoms, 135 k-points): 7 s on 4 vCPUs (Intel Xeon).", "Our DFT code, HSE06 single point with band energies (5 atoms, 135 k-points, bands at 7 k-points): 34 s on 16 vCPUs (Intel Xeon).", "Our DFT code, r²SCAN single point with band energies (5 atoms, 384 k-points, bands at 4 k-points): 8 s on 4 vCPUs (Intel Xeon).", "Our DFT code, r²SCAN DFPT Γ-point phonons, permittivity and Born charges with their ground state (5 atoms, 240 k-points, further k-points of its own for the field's response): 12 s on 16 vCPUs (Intel Xeon).", "pydefect, finite-size charge corrections, 11 runs: 2 to 4 s each on 4 vCPUs, summing to 26 s.", "Its runs, timed or not, include those on the perfect crystal, and the semilocal search for the defect's structures."]}}